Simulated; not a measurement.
{"formula": "Na3Ga(PO4)2", "space_group": "P-1", "property": "relaxed structure and formation energy", "method": {"name": "r²SCAN", "program": "dft", "known_error": "On oxides and halides in our tests, it missed measured formation enthalpies by 0.07 eV per atom and volumes by 1% on average. Its competing phases and elements may have used any of our builds. Put on one zero, their energies agreed within 0.13 meV per atom in nine of ten, but about one magnetic run in fifty ended in another state."}, "notes": ["The hull is built from a list of measured and predicted phases of these elements, in the same method. Most of those were relaxed by a learned potential and then loosely by DFT, which in a few left the potential's cell as it was.", "A label such as Na1 counts that element's sites, in the structure's order.", "The formation energy is relative to bcc Na, α-Ga, black P (measured enthalpies usually start from red P or else from white P, which lies higher) and O₂ molecules.", "Our list of phases has no other structure of this formula, so none was compared.", "The gap in r²SCAN is typically 20 to 30% too narrow, by our tests."], "values": {"formation_energy_eV_per_atom": -2.39, "energy_above_hull_meV_per_atom": 0, "cohesive_energy_eV_per_atom": 4.93, "band_gap_eV": 5.04, "gap_is_direct": false, "least_direct_gap_eV": 5.05, "density_g_per_cm3": 3.22, "volume_Å3_per_atom": 12.12, "magnetic_order": "none", "dimensions_of_bonding": 3, "is_polar": false, "nearest_neighbours_Å": {"P–O": 1.51, "Ga–O": 1.88, "Na–O": 2.24}, "neighbours": {"Na1": "6 O (4 at 2.25 to 2.37 and 2 at 2.77 to 2.91 Å) [1 more O at 3.25 Å]", "Na2": "7 O at 2.30 to 3.05 Å [1 more O at 3.29 Å]", "Na3": "7 O (5 at 2.26 to 2.53 and 2 at 3.03 to 3.12 Å) [1 more O at 3.55 Å]", "Na4": "5 O at 2.24 to 2.45 Å [2 more O at 3.11 to 3.13 Å]", "Na5": "6 O at 2.32 to 2.65 Å", "Na6": "8 O at 2.32 to 2.90 Å [1 more O at 3.48 Å]", "Ga1 and Ga2": "5 O at 1.88 to 1.99 Å [GaO₅ trigonal bipyramid]", "P1, P2, P3 and P4": "4 O at 1.51 to 1.58 Å", "O1, O9 and O10": "1 P at 1.55 to 1.58 Å, 1 Ga at 1.91 to 1.99 Å (P–O–Ga 122 to 131°) and 2 Na at 2.38 to 2.56 Å", "O2": "1 P at 1.52 Å and 3 Na (1 at 2.31, 1 at 2.32 and 1 at 2.33 Å)", "O3": "1 P at 1.53 Å and 4 Na (2 at 2.27 to 2.30 and 2 at 2.59 to 2.73 Å)", "O4 and O7": "1 P at 1.51 Å and 3 Na (2 at 2.25 to 2.32 and 1 at 2.91 Å)", "O5": "1 P at 1.53 Å and 4 Na at 2.37 to 2.56 Å", "O6, O8 and O11": "1 P at 1.56 Å, 1 Ga at 1.89 to 1.92 Å (P–O–Ga 119 to 139°) and 1 Na at 2.33 to 2.40 Å", "O12 and O15": "1 P at 1.55 to 1.58 Å, 1 Ga at 1.88 to 1.95 Å (P–O–Ga 123 to 136°) and 2 Na (1 at 2.39 to 2.46 and 1 at 2.75 to 2.77 Å)", "O13": "1 P at 1.56 Å, 1 Ga at 1.90 Å (P–O–Ga 124°) and 2 Na at 2.80 and 3.12 Å", "O14": "1 P at 1.55 Å, 1 Ga at 1.89 Å (P–O–Ga 132°) and 3 Na (1 at 2.65, 1 at 3.05 and 1 at 3.11 Å)", "O16": "1 P at 1.51 Å and 4 Na (3 at 2.24 to 2.43 and 1 at 2.90 Å)"}, "shortest_distances_of_other_pairs_Å": {"Na–P": 2.86, "Na–Na": 3.02, "Na–Ga": 3.29}, "lowest_mixture_of_other_formulas": [{"formula": "Na3Ga2(PO4)3", "space_group": "C2/c", "share_of_atoms": 0.476, "formation_energy_eV_per_atom": -2.38, "structure_is_by_analogy": true}, {"formula": "Na4P2O7", "space_group": "P2_12_12_1", "share_of_atoms": 0.464, "formation_energy_eV_per_atom": -2.422, "structure_is_from": "the Materials Project"}, {"formula": "Ga2O3", "space_group": "C2/m", "share_of_atoms": 0.059, "formation_energy_eV_per_atom": -2.087, "structure_is_from": "the Materials Project"}], "energy_above_that_mixture_meV_per_atom": -8}, "measured": ["Measured at 293 K: a = 8.860 Å, b = 8.877 Å, c = 9.197 Å, α = 88.97°, β = 70.98° and γ = 87.95° (Beaurain et al., Acta Crystallographica C, 2007; COD 2016396). The relaxed volume is 0.7% smaller. In the measured cell, the relaxed fractional coordinates put every atom within 0.19 Å of its measured place.", "Measured: volume 12.20 Å³/atom (293 K, diffraction)."], "structure": {"cell": {"a": 8.79, "b": 8.865, "c": 9.233, "alpha": 89.29, "beta": 70.77, "gamma": 87.86}, "sites": [["Na", "2i", 0.0575, 0.076, 0.3219], ["Na", "2i", 0.073, 0.6624, 0.3872], ["Na", "2i", 0.1016, 0.2035, 0.9117], ["Na", "2i", 0.3078, 0.4103, 0.5709], ["Na", "2i", 0.3397, 0.7482, 0.6148], ["Na", "2i", 0.3517, 0.2622, 0.1852], ["Ga", "2i", 0.2518, 0.5797, 0.0125], ["Ga", "2i", 0.4759, 0.0785, 0.7472], ["P", "2i", 0.0315, 0.6007, 0.7897], ["P", "2i", 0.2798, 0.0975, 0.5139], ["P", "2i", 0.2863, 0.9101, 0.0496], ["P", "2i", 0.4668, 0.5755, 0.2353], ["O", "2i", 0.0353, 0.5578, 0.1442], ["O", "2i", 0.0996, 0.2772, 0.1542], ["O", "2i", 0.102, 0.5847, 0.6154], ["O", "2i", 0.1124, 0.8834, 0.1428], ["O", "2i", 0.1793, 0.2197, 0.4656], ["O", "2i", 0.1747, 0.6356, 0.8464], ["O", "2i", 0.2032, 0.9451, 0.5371], ["O", "2i", 0.2971, 0.0201, 0.9142], ["O", "2i", 0.3103, 0.157, 0.6599], ["O", "2i", 0.3176, 0.5305, 0.1943], ["O", "2i", 0.374, 0.7582, 0.9815], ["O", "2i", 0.3704, 0.986, 0.1512], ["O", "2i", 0.3806, 0.4123, 0.9093], ["O", "2i", 0.4272, 0.7338, 0.3113], ["O", "2i", 0.4521, 0.0864, 0.3862], ["O", "2i", 0.4965, 0.4605, 0.3464]], "relaxed_in": "r²SCAN", "before_relaxation": {"source": "a measured one from the Crystallography Open Database", "space_group": "P-1", "cell": {"a": 8.86, "b": 8.877, "c": 9.197, "alpha": 88.97, "beta": 70.98, "gamma": 87.95}, "sites": [["Na", "2i", 0.05, 0.0814, 0.318], ["Na", "2i", 0.079, 0.6734, 0.3914], ["Na", "2i", 0.1012, 0.1971, 0.9142], ["Na", "2i", 0.3055, 0.4074, 0.5695], ["Na", "2i", 0.3468, 0.7494, 0.6318], ["Na", "2i", 0.352, 0.2597, 0.175], ["Ga", "2i", 0.2511, 0.5799, 0.0106], ["Ga", "2i", 0.4825, 0.0832, 0.7447], ["P", "2i", 0.0308, 0.5902, 0.789], ["P", "2i", 0.2786, 0.0882, 0.5168], ["P", "2i", 0.2849, 0.9145, 0.046], ["P", "2i", 0.4659, 0.5734, 0.233], ["O", "2i", 0.039, 0.5657, 0.1437], ["O", "2i", 0.0964, 0.2872, 0.1532], ["O", "2i", 0.096, 0.5772, 0.6165], ["O", "2i", 0.1124, 0.8954, 0.1323], ["O", "2i", 0.1723, 0.2055, 0.4727], ["O", "2i", 0.1756, 0.6188, 0.842], ["O", "2i", 0.2096, 0.9335, 0.5419], ["O", "2i", 0.3089, 0.0276, 0.9145], ["O", "2i", 0.3155, 0.1488, 0.6577], ["O", "2i", 0.3172, 0.5381, 0.1923], ["O", "2i", 0.364, 0.7629, 0.9735], ["O", "2i", 0.3675, 0.9785, 0.1528], ["O", "2i", 0.3843, 0.4157, 0.9119], ["O", "2i", 0.4363, 0.7282, 0.3089], ["O", "2i", 0.4448, 0.081, 0.3844], ["O", "2i", 0.4903, 0.4565, 0.3427]]}}, "notes_on_the_results": {"notes": ["DFT reaches this structure both by itself and after a learned potential has taken the relaxation's first steps. No distortion of lower symmetry was looked for, except any that an order of spins or orbitals brings, so the crystal may be unstable against one.", "Through its 5 to 8 O, each Na shares a face with 0 to 1 Na, edges with 1 to 4 Na, 0 to 2 Ga and 1 to 2 P, and corners with 3 to 7 Na, 1 to 3 Ga and 2 to 5 P. Through its 5 O, Ga1 shares edges with 3 Na, and corners with 3 Na and 5 P. Through its 5 O, Ga2 shares edges with 2 Na, and corners with 5 Na and 5 P. Through their 4 O, P1 and P2 each share edges with 3 Na, and corners with 5 Na and 2 Ga. Through its 4 O, P3 shares an edge with 1 Na, and corners with 5 Na and 3 Ga. Through its 4 O, P4 shares edges with 2 Na, and corners with 6 Na and 3 Ga.", "The relaxed crystal is itself among the listed phases, one from the Materials Project, and the Materials Project or the COD lists a sample in its space group.", "No moments survive from a start with parallel spins.", "The band gap is indirect, from the zone-boundary point k = (0.5, 0, 0.5) to Γ. The least direct gap lies at Γ. Here k is in the reciprocal axes of the conventional cell."]}, "run_times": {"relaxation_and_ground_state": ["The learned potential PET-MAD, first guess at the structure, which DFT may not use (56 atoms): 43 s on 4 vCPUs (AMD EPYC).", "r²SCAN single point, 3 runs (56 atoms): from 22 s (3×3×3 k-mesh, spin-polarised) to 34 s (72 k-points) on 16 vCPUs (AMD EPYC), summing to 78 s.", "r²SCAN relaxation, 2 runs (56 atoms, 5 steps): 17 s (12 k-points) and 27 s (3×3×3 k-mesh) on 16 vCPUs (AMD EPYC).", "r²SCAN single point with band energies, 2 runs (56 atoms, 3×3×3 k-mesh): 22 s (bands at 29 k-points) and 41 s (bands at 69 k-points) on 16 vCPUs (AMD EPYC).", "Together these used 52 vCPU-minutes."]}}